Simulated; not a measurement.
{"formula": "Na2(NH3)H2", "space_group": "Cm", "property": "effective masses", "method": {"name": "r²SCAN+rVV10 without spin–orbit coupling or phonons, as the bare bands' conductivity masses, averaged over each edge's carriers at 300 K", "program": "The DFT code and BoltzTraP2 26.3.1", "known_error": "In our tests against HSE06 with spin–orbit coupling, r²SCAN's mean masses were 8% off for the electrons of 12 semiconductors and 13% off for the holes of nine, which were mostly too light."}, "notes": ["The layers lie in the bc plane.", "A carrier's mass is the harmonic mean over directions.", "The distance to the next band is the least at one k-point, among the states within 0.1 eV of the edge.", "Coordinates of k are in the reciprocal axes of the conventional cell.", "The remaining notes are on the crystal's structure and ground state.", "The gap in r²SCAN+rVV10 is typically 20 to 30% too narrow, by our tests."], "structure": {"cell": {"a": 11.152, "b": 3.788, "c": 4.486, "beta": 91.47}, "sites": [["Na", "2a", 0, 0, 0], ["Na", "2a", 0.3768, 0, 0.4882], ["N", "2a", 0.6589, 0, 0.8814], ["H", "2a", 0.3507, 0, 0.9897], ["H", "2a", 0.6323, 0, 0.6624], ["H", "2a", 0.982, 0, 0.4942], ["H", "4b", 0.2169, 0.2907, 0.9122]], "relaxed_in": "r²SCAN+rVV10", "starting_structure": "a calculated one from the Alexandria database"}, "values": {"electron_mass_mₑ": 1.2, "electron_masses_by_direction_mₑ": {"at 11° from a": 0.77, "along b": 1.2, "at 11° from the normal to the ab plane": 2.1}, "electron_mass_within_layers_mₑ": 1.5, "electron_density_of_states_mass_mₑ": 1.8, "effective_density_of_conduction_states_at_300_K_per_cm3": 6.2e+19, "conduction_bottom_at": "near k = (0.92, 0, −0.24)", "distance_to_the_next_conduction_band_eV": 1.53, "hole_mass_mₑ": 1.6, "hole_masses_by_direction_mₑ": {"at 23° from [101]": 1.1, "at 23° from [10−1]": 1.6, "along b": 2.7}, "hole_mass_within_layers_mₑ": 1.8, "hole_density_of_states_mass_mₑ": 1.6, "effective_density_of_valence_states_at_300_K_per_cm3": 5.2e+19, "valence_top_at": "Γ", "distance_to_the_next_valence_band_eV": 2.25}, "ground_state": {"method": "r²SCAN+rVV10", "program": "dft", "energy_above_hull_meV_per_atom": 60, "magnetic_order": "none"}, "notes_on_the_results": {"notes": ["The remaining notes are on the crystal's structure and ground state.", "The crystal's relaxation began in space group P1 with 8 atoms in the primitive cell, and ended within 0.03 Å of the higher symmetry of space group Cm."]}, "run_times": {"this_property": ["r²SCAN+rVV10 single point with band energies, 5 runs (8 atoms, 96 k-points): from 3 s (bands at 271 k-points) to 10 s (bands at 293 k-points) on 16 vCPUs, summing to 25 s.", "r²SCAN+rVV10 single point with band energies (8 atoms, 96 k-points, bands at 1 k-point): 11 s on 4 vCPUs (Intel Xeon).", "BoltzTraP2, band interpolation and Boltzmann transport (8 atoms, 2 bands, 773 irreducible k-points): 15 s on 4 vCPUs (AMD EPYC).", "Together these used 8.4 vCPU-minutes."]}}